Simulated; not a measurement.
{"formula": "Ta2Nb3O12", "space_group": "Pbcn", "property": "orbital make-up of the electronic states", "method": {"name": "r²SCAN, with Löwdin's projections of the states", "program": "our DFT code", "known_error": "In our tests on 61 crystals, our DFT code and VASP agreed within 0.05 eV on a centre and 1 point on a share nine times in ten, but another choice of orbitals often changes a share by 10 to 60% of itself, and typically moves a centre by 0.1 eV, or by 0.3 for an early metal's d and 0.7 for a metal's p."}, "notes": ["Our DFT code projects the states on free atoms' orbitals, made orthogonal by Löwdin's method, and our own script averages over energy, so counts and shares are approximate.", "A shell's centre is the mean energy of the middle 80% of its filled states, over all its element's atoms, and its marks are the means around their 10% and 90% points. Its count includes its share of the bonds, so a formally empty shell has one too.", "What a shell has below the lowest energy that is counted, as in the 2s bands of N, O and F, is left out, so its count can be short.", "Energies are from the Fermi level, and states are counted down to −12 eV. A shell may have gaps between its marks, so its centre is a mean and needn't be a level. Weight in a distant band can pull a mark far out, and the centre too.", "Densities of states are of both spins, and are converged to about 5%, except beside narrow peaks and in dips. Those at the Fermi level are averaged over about 0.1 eV, so beside a steep edge they take in its tail.", "The rest of the states lies in shells that aren't named, such as most elements' outer s, or in no orbital, as between the atoms. Most metals' empty p shells aren't projected on, so their neighbours' counts and shares take in part of that weight.", "These states are calculated without spin–orbit coupling, which would split Ta 5d.", "The remaining notes are on the crystal's structure and ground state.", "Without a U, r²SCAN can turn an insulating oxide or halide with moments into a metal.", "r²SCAN can give a metal moments that are too large, or that the real one lacks, and can choose the wrong order."], "caution": "The crystal's structure or ground state is in some doubt; see the notes after the results.", "structure": {"cell": {"a": 13.41, "b": 9.568, "c": 9.656}, "sites": [["Ta", "8d", 0.1184, 0.2492, 0.0316], ["Nb", "4c", 0, 0.9738, 0.25], ["Nb", "8d", 0.1431, 0.3906, 0.3866], ["O", "8d", 0.0233, 0.313, 0.4374], ["O", "8d", 0.0693, 0.138, 0.8735], ["O", "8d", 0.0888, 0.0872, 0.1558], ["O", "8d", 0.1377, 0.4183, 0.918], ["O", "8d", 0.1604, 0.3547, 0.1996], ["O", "8d", 0.2459, 0.3136, 0.492]], "relaxed_in": "r²SCAN", "starting_structure": "a calculated one from the Alexandria database"}, "values": {"filled_shells": {"Ta 5d": {"electrons_per_atom": 2.3, "centre_eV": -7.24, "lower_mark_eV": -8.6, "upper_mark_eV": -2.9}, "Nb 4d": {"electrons_per_atom": 2.6, "centre_eV": -6.97, "lower_mark_eV": -8.5, "upper_mark_eV": -4.2}, "O 2p": {"electrons_per_atom": 4.8, "centre_eV": -6.05, "lower_mark_eV": -8.2, "upper_mark_eV": -4.5}}, "states_at_the_fermi_level_per_eV_per_atom": 0.32, "mean_states_per_eV_per_atom_in_ranges_from_the_fermi_level": {"−1.5 to 0 eV": 0.039, "−0.3 to 0 eV": 0.19, "0 to 0.3 eV": 0.45, "0 to 1.5 eV": 0.42}, "shares_at_the_fermi_level_percent": {"Nb 4d": 45, "Ta 5d": 44, "O 2p": 9, "the rest": 3}, "states_at_the_fermi_level_per_eV_per_atom_of_its_element": {"Ta 5d": 1.17, "Nb 4d": 0.8, "O 2p": 0.04}}, "ground_state": {"method": "r²SCAN", "program": "our DFT code", "energy_above_hull_meV_per_atom": 98, "magnetic_order": "ferromagnetic", "kind_of_order_is_decided_in_this_method": false}, "notes_on_the_results": {"notes": ["Within 1.5 eV of the Fermi level the density of states, per eV and atom and averaged over about 0.1 eV, is highest (0.52) at +0.25 eV. Unaveraged, it is under 0.002, as in a gap or a very light band, from about −4.07 to −0.37 eV.", "The remaining notes are on the crystal's structure and ground state.", "The magnetic order is undecided, since the lowest states are too close to rank with confidence.", "The ground state's Fermi level lies about 0.4 eV above a gap of about 3.7 eV, with 4 electrons between them for every 68 atoms."]}, "run_times": {"this_property": ["Our DFT code, r²SCAN single point with density of states (68 atoms, 48 k-points, 245-point k-mesh for the density of states, spin-polarised): 21 min on 16 vCPUs (Intel Xeon).", "Our DFT code, r²SCAN single point with density of states (68 atoms, 144 k-points, 245-point k-mesh for the density of states, spin-polarised): 18 min on 32 vCPUs (Intel Xeon).", "Together these used 15 vCPU-hours."]}}